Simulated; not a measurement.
{"formula": "BaCu2(PO4)2", "space_group": "P-1", "property": "orbital make-up of the electronic states", "method": {"name": "r²SCAN+U (U = 3 eV on Cu), with Löwdin's projections of the states", "program": "our DFT code", "known_error": "In our tests on eleven compounds of Cr to Ni, VASP's U, which acts on other orbitals than our DFT code's, gave the d states 1 to 9 points more of the valence edge, in one made the lowest empty state another band's, and moved the d states' centre up by up to 0.4 eV and the anion's p down by up to 0.6 in the five where those were compared, while another choice of orbitals often changes a share by 10 to 60% of itself."}, "notes": ["Our DFT code projects the states on free atoms' orbitals, made orthogonal by Löwdin's method, and our own script averages over energy, so counts and shares are approximate.", "A shell's centre is the mean energy of the middle 80% of its filled states, over all its element's atoms, and its marks are the means around their 10% and 90% points. Its count includes its share of the bonds, so a formally empty shell has one too.", "What a shell has below the lowest energy that is counted, as in the 2s bands of N, O and F, is left out, so its count can be short.", "Energies are from the valence-band top, and states are counted down to −12 eV, or −17 for Ba 5p. A shell may have gaps between its marks, so its centre is a mean and needn't be a level. Weight in a distant band can pull a mark far out, and the centre too.", "The U lowers the filled states of the shell that it acts on and raises the empty ones, so these figures depend on its size.", "The shares of the highest filled and the lowest empty state are means over any states that are degenerate with them. Those within 0.3 eV can differ, since a flatter band nearby can outweigh that state.", "The rest of the states lies in shells that aren't named, such as most elements' outer s, or in no orbital, as between the atoms. Most metals' empty p shells aren't projected on, so their neighbours' counts and shares take in part of that weight.", "The empty d shell of Ba is projected on for the shares, and not for the counts.", "The d shell of Ba is wide enough to take in part of the neighbours' states, so its weight in the filled states can be too high.", "These states are calculated without spin–orbit coupling, which would split Ba 5p.", "The remaining notes are on the crystal's structure and ground state.", "In our tests on ten oxides and oxychlorides of divalent Cu, the gap in r²SCAN with a U missed measured ones by 0.4 eV on average, and was from 1.0 too narrow to 0.4 too wide.", "r²SCAN+U can choose the wrong magnetic order, or give one to a crystal that really has none."], "caution": "The crystal's structure or ground state is in some doubt; see the notes after the results.", "values": {"filled_shells": {"Ba 5p": {"electrons_per_atom": 6.0, "centre_eV": -10.42, "lower_mark_eV": -10.5, "upper_mark_eV": -9.2}, "Cu 3d": {"electrons_per_atom": 9.2, "centre_eV": -3.04, "lower_mark_eV": -5.3, "upper_mark_eV": -1.0}, "P 3p": {"electrons_per_atom": 1.0, "centre_eV": -5.07, "lower_mark_eV": -6.4, "upper_mark_eV": -2.3}, "O 2p": {"electrons_per_atom": 5.1, "centre_eV": -2.94, "lower_mark_eV": -6.4, "upper_mark_eV": -0.5}}, "shares_within_0.3_eV_of_the_valence_band_top_percent": {"O 2p": 77, "Cu 3d": 20, "Ba 5d": 1, "the rest": 2}, "shares_within_0.3_eV_of_the_conduction_band_bottom_percent": {"Cu 3d": 69, "O 2p": 24, "P 3p": 1, "the rest": 5}, "shares_of_the_highest_filled_state_percent": {"O 2p": 74, "Cu 3d": 23, "the rest": 2}, "shares_of_the_lowest_empty_state_percent": {"Cu 3d": 70, "O 2p": 24, "P 3p": 1, "the rest": 5}}, "structure": {"cell": {"a": 9.244, "b": 9.316, "c": 10.542, "alpha": 106.98, "beta": 101.45, "gamma": 115.34}, "sites": [["Ba", "2i", 0.2296, 0.2531, 0.023], ["Ba", "2i", 0.2602, 0.2574, 0.5028], ["Cu", "2i", 0.0155, 0.6651, 0.3046], ["Cu", "2i", 0.1384, 0.7944, 0.8121], ["Cu", "2i", 0.4126, 0.7435, 0.2097], ["Cu", "2i", 0.468, 0.8098, 0.7001], ["P", "2i", 0.2079, 0.9249, 0.1426], ["P", "2i", 0.2113, 0.9281, 0.6319], ["P", "2i", 0.2892, 0.5545, 0.3649], ["P", "2i", 0.3019, 0.5802, 0.8732], ["O", "2i", 0.0655, 0.7959, 0.1706], ["O", "2i", 0.0601, 0.8444, 0.4903], ["O", "2i", 0.1282, 0.9129, 0.9934], ["O", "2i", 0.1424, 0.3652, 0.3048], ["O", "2i", 0.1417, 0.6023, 0.8429], ["O", "2i", 0.1576, 0.9891, 0.7582], ["O", "2i", 0.2261, 0.3923, 0.7567], ["O", "2i", 0.2351, 0.6862, 0.3525], ["O", "2i", 0.2453, 0.7865, 0.66], ["O", "2i", 0.2887, 0.1195, 0.2503], ["O", "2i", 0.3491, 0.5738, 0.0191], ["O", "2i", 0.3717, 0.9097, 0.1596], ["O", "2i", 0.368, 0.0742, 0.6281], ["O", "2i", 0.4099, 0.5671, 0.2778], ["O", "2i", 0.4006, 0.6098, 0.5208], ["O", "2i", 0.4576, 0.7194, 0.8638]], "relaxed_in": "r²SCAN+U (U = 3 eV on Cu)", "starting_structure": "a calculated one from the Materials Project"}, "ground_state": {"method": "r²SCAN+U", "program": "our DFT code", "energy_above_hull_meV_per_atom": 8, "magnetic_order": "ferrimagnetic"}, "notes_on_the_results": {"notes": ["The highest energy at which Ba 5p holds most of the states is −10.25 eV, and the next band begins 1.85 eV above that.", "The remaining notes are on the crystal's structure and ground state.", "Its opposed Cu moments are equal, as in an antiferromagnet, and it counts as ferrimagnetic only because no symmetry relates their sites.", "The electrons with a U may settle in several states, and this is the lowest that a search found in this cell."]}, "run_times": {"this_property": ["Our DFT code, r²SCAN+U single point with density of states, 2 runs (52 atoms, 48 k-points, 336-point k-mesh for the density of states, spin-polarised): 12 to 14 min each on 16 vCPUs (AMD EPYC).", "Of these, the runs added for the analysis of the shells (methods run: r²SCAN+U) used 3.2 vCPU-hours.", "Of these, the runs added for the analysis of the band edges (methods run: r²SCAN+U) used 3.6 vCPU-hours.", "A calculation may also rest on runs that weren't added for it."]}}